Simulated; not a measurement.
{"reaction": "In(NMe2) → In + NMe2", "what": "Loss of NMe2 from (dimethylamido)indium as a radical, in the gas", "ligands": {"NMe2": "dimethylamido"}, "about": "Each species is calculated as one uncharged molecule in vacuum, in its lowest form found, whatever its form in a real solid, liquid or vapour. Molecules are chosen to fill series, and some have never been made.", "series": ["Loss of NMe2 from M(NMe2) as a radical, in the gas", "Loss of X from InX as a radical, in the gas", "Loss of NMe2 from In(NMe2)ₙ as a radical, in the gas"], "method": {"program": "The DFT code, in Gaussian basis sets, with all electrons and scalar relativity (X2C).", "structures": "Shapes, conformers and spins were searched with the learned potential OrbMol-v2. The lowest few of each spin were then relaxed in PBE0-D3(BJ), which also gave the harmonic vibrations. That used x2c-TZVPPall on C and H, and the energies' basis on other atoms.", "energies": "Single points on those structures, each with a search for lower electronic states, in x2c-TZVPPall (quadruple zeta from K on) with added diffuse functions, and with no counterpoise correction. Open shells are unrestricted, and so is a singlet where that lowers it. Each species has the spin that is lowest in ωB97M-V, which is the main method. ωB97M(2) is a double hybrid.", "CCSD(T)": "On restricted Hartree–Fock orbitals, in x2c-TZVPPall, plus MP2's change on going to x2c-QZVPPall with added diffuse functions. Hf to Hg instead have cc-pwCVTZ-PP and cc-pwCVQZ-PP, with core potentials. The valence is correlated, with any shells just under it, and the rest is frozen. It isn't extrapolated to a complete basis.", "thermal_terms": "An ideal gas at 1 bar, of rigid rotors with PBE0-D3(BJ)'s unscaled harmonic vibrations. The entropy of modes under about 100 cm⁻¹ is damped by Grimme's formula. Only one conformer counts, so entropies and free energies of floppy molecules are rough. All the methods share these terms, and the spin–orbit shift.", "charges_and_bond_orders": "Intrinsic charges and spin populations come from the DFT code's own form of intrinsic atomic orbitals, and bond orders are Wiberg–Mayer indices in similar orbitals.", "spin_orbit_coupling": "Only degenerate radicals' first-order lowering is counted, from their PBE0 orbitals, or for a free atom from the DFT code's built-in PBE atom."}, "check_against_measurements": "This reaction counts as unchecked, as the check had too few cases like it. On 36 measured main-group bond enthalpies (nearly all to H, halogens or alkyls, and none of them to Ga or In), ωB97M-V is off by a mean of 10 kJ/mol (3.1%), and passes the marks that were set beforehand.", "check_of_the_search": "Of 139 random reactions that were searched again, with 2.5 times the effort and other random starts, 0 of 263 species and 2 of 32 saddles came out over 4 kJ/mol lower. The largest fall in a barrier was 41 kJ/mol (13%). The reaction enthalpies moved by a mean of 0.1 kJ/mol (0.04%). That leaves out 1 whose repeat hadn't ended.", "doubts": ["In has a degenerate ground state, whose spin–orbit lowering (about 19 kJ/mol to first order) is treated only roughly, and may be missed in part or wholly. Every method shares that error."], "products_less_reactants": {"enthalpy_at_298_K_kJ_per_mol": {"ωB97M-V": 236.3, "PBE0-D3(BJ)": 230.6, "r²SCAN-D4": 227.3, "ωB97M(2)": 246.7, "CCSD(T)": 244.4}, "agreement": "The 5 values agree on its sign. They span 19 kJ/mol, or 8% of ωB97M-V's.", "its_parts_kJ_per_mol": {"ωB97M-V electronic energy": 259.6, "spin–orbit shift": -18.9, "PBE0-D3(BJ) zero-point energy": -7.6, "heating to 298 K": 3.1}, "PBE0-D3(BJ)_entropy_at_298_K_J_per_mol_K": 128, "ωB97M-V_Gibbs_energy_at_1_bar_kJ_per_mol": {"298 K": 198, "500 K": 172, "700 K": 147}, "D3(BJ)_dispersion's_part_of_PBE0's_value_kJ_per_mol": 9.2}, "the_broken_bond_in_PBE0-D3(BJ)": {"ligand": "NMe2", "distances_Å": {"In–N": 2.089}, "bond_order": 0.95, "relaxed_force_constant_N_per_m": 222, "ligand's_intrinsic_charge_e": -0.4, "ligand's_Bader_charge_e": -0.59, "electronic_energy_to_part_the_unrelaxed_fragments_kJ_per_mol": 254, "their_relaxation_afterwards_kJ_per_mol": {"the rest": 0, "the ligand": -1}}, "ceilings_on_the_rate": {"method": "A rough ceiling, as no path was searched: the equilibrium constant, times the rate at which the two products would rejoin if every collision of hard spheres 5 Å across did so, and at most kT/h. A barrier to rejoining, a change of spin or the need to line up makes the real rate lower, perhaps by powers of ten. It's the forward rate alone, in the high-pressure limit, so a small molecule at a reactor's pressure can be far slower, and a surface far faster. The rates aren't checked against measurements, and an error of 10 kJ/mol changes one 8-fold at 300 °C. The methods share their entropies, whose error can be tenfold too, and isn't in the spread.", "200 °C": {"log10_of_the_rate_per_s": {"ωB97M-V": -9.6, "PBE0-D3(BJ)": -9.0, "r²SCAN-D4": -8.6, "ωB97M(2)": -10.7, "CCSD(T)": -10.5}, "spread_across_methods_in_powers_of_ten": 2.1, "in_ωB97M-V": {"set_by": "the products' parting", "ΔH_kJ_per_mol": 237, "log10_of_the_prefactor_of_exp(−ΔH/RT)_per_s": 16.5}}, "300 °C": {"log10_of_the_rate_per_s": {"ωB97M-V": -5.1, "PBE0-D3(BJ)": -4.6, "r²SCAN-D4": -4.3, "ωB97M(2)": -6.0, "CCSD(T)": -5.8}, "spread_across_methods_in_powers_of_ten": 1.8, "in_ωB97M-V": {"set_by": "the products' parting", "ΔH_kJ_per_mol": 237, "log10_of_the_prefactor_of_exp(−ΔH/RT)_per_s": 16.5}}, "400 °C": {"log10_of_the_rate_per_s": {"ωB97M-V": -1.9, "PBE0-D3(BJ)": -1.5, "r²SCAN-D4": -1.2, "ωB97M(2)": -2.7, "CCSD(T)": -2.6}, "spread_across_methods_in_powers_of_ten": 1.5, "in_ωB97M-V": {"set_by": "the products' parting", "ΔH_kJ_per_mol": 237, "log10_of_the_prefactor_of_exp(−ΔH/RT)_per_s": 16.4}}}, "species": [{"species": "In(NMe2)", "name": "(dimethylamido)indium", "formula": "C2H6InN", "spin": "singlet", "spins_tried": ["singlet", "triplet"], "starts_relaxed": {"by the learned potential": 22, "by DFT, until clearly higher": 2}, "in_PBE0-D3(BJ)": {"bonds_to_the_centre": [{"ligand": "NMe2", "count": 1, "distances_Å": {"In–N": 2.089}, "bond_order": 0.95, "relaxed_force_constant_N_per_m": 222, "ligand's_intrinsic_charge_e": -0.4}], "centre's_charge_e": {"intrinsic": 0.4, "Bader": 0.59}, "dipole_moment_D": 0.35, "highest_filled_level_eV": -5.56, "orbital_gap_eV": 4.09, "zero_point_energy_kJ_per_mol": 210.4, "entropy_at_298_K_J_per_mol_K": 325, "strongest_harmonic_infrared_bands_[cm⁻¹,km/mol]": [[980, 133], [1232, 44], [2944, 321], [2968, 122], [3052, 72]], "atoms_Å": "In 0.000 0.000 0.000; C -3.046 -0.691 0.078; N -1.780 -0.803 0.744; C -1.875 -1.528 1.979; H -2.950 -0.133 -0.860; H -3.797 -0.166 0.691; H -3.476 -1.675 -0.173; H -2.242 -2.557 1.832; H -0.898 -1.602 2.468; H -2.561 -1.047 2.695"}}, {"species": "In", "name": "indium atom", "formula": "In", "spin": "doublet", "⟨S²⟩_in_ωB97M-V": 0.753, "spins_tried": ["doublet", "quartet"], "in_PBE0-D3(BJ)": {"centre's_intrinsic_spin_population": 1.0, "dipole_moment_D": 0.0, "highest_filled_level_eV": -3.6, "orbital_gap_eV": 1.68, "zero_point_energy_kJ_per_mol": 0.0, "entropy_at_298_K_J_per_mol_K": 174, "atoms_Å": "In 0.000 0.000 0.000"}}, {"species": "NMe2", "name": "dimethylaminyl radical", "formula": "C2H6N", "smiles": "C[N]C", "spin": "doublet", "⟨S²⟩_in_ωB97M-V": 0.754}], "run_times": ["search over shapes, conformers and spins, with the learned potential OrbMol-v2, 2 runs (9 to 10 atoms): 11 to 26 s each on 4 vCPUs (AMD EPYC).", "PBE0-D3(BJ) relaxations and vibrations, in the DFT code, 3 runs (1 to 10 atoms): 16 to 197 s each on 4 vCPUs (AMD EPYC).", "single points in four functionals, with PBE0's charges and bond orders, in the DFT code, 3 runs (1 to 10 atoms): 30 to 80 s each on 4 vCPUs (AMD EPYC).", "PBE0 single points without and with spin–orbit coupling, in the DFT code, 3 runs (1 to 10 atoms): 8 to 23 s each on 4 vCPUs (AMD EPYC).", "CCSD(T) in a triple-zeta basis, and MP2 in a quadruple-zeta one, in the DFT code (10 atoms): 24 s on 16 vCPUs (AMD EPYC).", "CCSD(T) in a triple-zeta basis, and MP2 in a quadruple-zeta one, in the DFT code (1 atoms): 14 s on 4 vCPUs (AMD EPYC).", "CCSD(T) in a triple-zeta basis, and MP2 in a quadruple-zeta one, in the DFT code (9 atoms): 28 s on 8 vCPUs (AMD EPYC).", "PBE0-D3(BJ) single points of the two unrelaxed fragments, in the DFT code (1 atoms): 10 s on 4 vCPUs (AMD EPYC)."]}